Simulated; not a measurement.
{"fragment": "HCOO", "formula": "CHO2", "covered_by": "F*, 14 in the cell, or 13.6 a nm²", "face": "Ir(111)", "about": "Part of a network of reactions for the thermal atomic layer deposition of Ir on itself. The slab was cut from the crystal at rev-vdW-DF2's lattice (a = 3.859 Å), and is 11.1 Å thick, with its lowest 67% of atoms held. In rev-vdW-DF2's tests of this slab with Cl, CO and an adatom, a finer k-mesh than the energies' moved an energy of adsorption by up to 0.02 eV (1.0%), a wider cell (where the site was the same) by 0.05 eV (2.3%), and more held layers by 0.06 eV (2.9%), where the percentages are of those energies' mean size.", "method": "Plane-wave PAW DFT in our DFT code. rev-vdW-DF2 made the structures and vibrations, from starts that learned potentials proposed, and r²SCAN+rVV10, optB88-vdW and RPBE are single points on those structures. optB88-vdW is close kin to rev-vdW-DF2, so their agreement shows little. RPBE has no dispersion, so it binds large fragments too weakly, to the slab and to each other. A star marks what is adsorbed. Energies are electronic, with no zero-point energy unless they say so. PET-MAD ran with D3 dispersion. The slab is Ir96, with its lowest 64 atoms held, in a cell of 1.03 nm² by 27.5 Å, with a dipole correction. Its k-mesh is 2×2 shifted for structures and 3×3 shifted for energies, which are extrapolated from a Gaussian smearing of 0.2 eV. Each energy had a search for lower electronic states. rev-vdW-DF2's also tested for a magnet, and the other methods have spin only where it found one. In a bond or a structure the slab's atoms are marked (s) and the layer's (l), and z is from the slab's highest atom under the layer alone. Atoms count as bonded within 1.22 times the sum of their covalent radii plus 0.1 Å, and hollows of different stacking aren't told apart. Wavenumbers are with the slab held still, so by the reduced mass the stretch of a bond to one of its atoms is too low, by up to about half where that atom is much the lighter. The layer is held still too, so the stretch of a heavy atom's bond to one of its light atoms can be several times too low. The layer's copies are spectators, and whatever the equation names is added to them. Every structure has that same count, which stay whole on the slab but are arranged anew, and its energy is taken against the layer alone, as its own search arranged it, which needn't be the lowest way. What is added can squeeze the spectators into the rest of a small cell, which can cost more than on a wide face at this coverage. Only a metal atom that is added, bare or in a complex, may bond to spectators, and not if one of its ligands is their like. Any other bond to one counts as another species, and so as another step. Whether such a layer would form, or last at a process's temperature, isn't tested here.", "the_layer_alone_in_rev-vdW-DF2": {"copies_by_their_bonds": {"F to 1 Ir": 14}}, "known_errors": ["Against 9 binding energies of H, O and small molecules on Ru, Rh and Ir, derived from measurements, the mean absolute error was 0.33 eV (29% of the mean size) in rev-vdW-DF2, 0.49 (43%) in r²SCAN+rVV10, 0.33 (29%) in optB88-vdW and 0.29 (25%) in RPBE. In rev-vdW-DF2, all of them were too strong. RPBE's error is mostly that of NH₃ and two alkanes, which it binds too weakly or not at all. In rev-vdW-DF2, 7 differences between them of over 0.2 eV (0.61 on average) were 25% off, and 100% had the right sign. So rev-vdW-DF2 missed our pass mark (0.2 eV and 25%, with differences under 50% off and 85% right in sign). Trends between faces are barely tested. No measured case had a halogen, a precursor or a large ligand, or was on Mo or a compound.", "That check is of clean faces. Among spectators only two values were checked, water's binding among O on Ru and CO's barrier to burning among O on Rh (with 0.44 of a layer, against the measured 0.5), and the mean absolute error was 0.18 eV (20% of the mean size) in rev-vdW-DF2, 0.33 (37%) in r²SCAN+rVV10, 0.18 (21%) in optB88-vdW and 0.27 (30%) in RPBE. These are too few for a pass.", "A lower arrangement may exist. A fragment that is no step's reactant has seldom had such a start.", "Of 161 random states and tops on covered faces, a search twice as long from another seed found one lower by over 0.1 eV for 29 (18%), by 1.12 eV at most, and only a higher one for 25. It found one for 1 of the 2 that had none.", "In 14 random cases with no spin in the narrower cells, VASP's r²SCAN+rVV10 gave the saddles' heights over their two ends within 0.008 eV of this program's on average (1.0% of their mean size), and 0.04 eV at worst."], "search": "The learned potential PET-MAD relaxed 56 starts, and then 32 changes to the lowest. Some were set aside, as it bonded to a spectator (4 starts); it broke up (1 start). Another learned potential relaxed the lowest again. DFT relaxed 1 of the proposed structures.", "reaction": "2 H2O(g) + CH4(g) → HCOO* + 3.5 H2(g)", "its_energy_eV": {"covered": {"rev-vdW-DF2": 0.44, "r²SCAN+rVV10": 0.35, "optB88-vdW": 0.32, "RPBE": 1.84, "range": "1.52 eV, 206% of their mean size (0.12 eV without RPBE)", "signs": "agree"}, "clean": {"rev-vdW-DF2": 1.11, "r²SCAN+rVV10": 1.13, "optB88-vdW": 0.99, "RPBE": 2.03}}, "rise_from_the_clean_face_eV": {"rev-vdW-DF2": -0.67, "r²SCAN+rVV10": -0.78, "optB88-vdW": -0.67, "RPBE": -0.19, "range": "0.59 eV, 102% of their mean size (0.11 eV without RPBE)", "signs": "agree"}, "in_rev-vdW-DF2": {"bonded": "O to 1 Ir (×2)", "bonded_on_the_clean_face": "O to 1 Ir (×2)", "bonds_to_the_slab_Å": {"O1–Ir(s)": [2.03], "O4–Ir(s)": [2.03]}, "own_bonds_Å": {"O1–C2": 1.27, "C2–H3": 1.1, "C2–O4": 1.27}, "bader_charge_e": -0.22, "bader_charges_e": {"O1": -0.98, "C2": 1.58, "H3": 0.17, "O4": -0.98}, "work_function_eV": {"the_layer_alone": 8.56, "with_it": 7.85}, "wavenumbers_cm-1": "175 189 256 372 400 435 745 950 1280 1301 1418 3032", "to_the_nearest_spectators_Å": ["C2–F(l) 2.54", "C2–F(l) 2.55", "O4–F(l) 2.83"], "structure_Å": "O1 0.00 0.00 2.01; C2 -0.57 0.99 2.58; H3 -0.56 0.99 3.68; O4 -1.14 1.98 2.01; Ir(s) 0.10 -0.17 -0.01; Ir(s) -1.24 2.15 -0.01; F(l) 1.56 2.21 1.88; F(l) -2.69 -0.24 1.89; F(l) 0.12 4.51 1.88"}, "run_times": ["a search for a fragment's layers with the learned potential PET-MAD (118 atoms): 2,085 s on 16 vCPUs (AMD EPYC).", "anneals by molecular dynamics, and relaxations with a learned potential, and not DFT (110 atoms): 94 s on one shared H100.", "relaxations with a learned potential, and not DFT, 2 runs (110 to 114 atoms): 1 s each on one shared H100.", "rev-vdW-DF2 relaxation of a slab in our DFT code, 5 runs (110 to 114 atoms): 66 to 95 s each on 16 vCPUs (AMD EPYC).", "rev-vdW-DF2 single point on a slab in our DFT code, with a search for lower electronic states, 3 runs (110 to 114 atoms): 64 to 735 s each on 16 vCPUs (AMD EPYC, Intel Xeon).", "a search for a fragment's poses with the learned potential PET-MAD (100 atoms): 821 s on 16 vCPUs (AMD EPYC).", "a search for a fragment's poses among spectators with the learned potential PET-MAD (114 atoms): 333 s on 16 vCPUs (Intel Xeon).", "r²SCAN+rVV10 single point on a slab in our DFT code, with a search for lower electronic states, 2 runs (110 to 114 atoms): 309 to 863 s each on 16 vCPUs (AMD EPYC, Intel Xeon).", "optB88-vdW single point on a slab in our DFT code, with a search for lower electronic states, 2 runs (110 to 114 atoms): 61 to 210 s each on 16 vCPUs (AMD EPYC, Intel Xeon).", "RPBE single point on a slab in our DFT code, with a search for lower electronic states, 2 runs (110 to 114 atoms): 54 to 88 s each on 16 vCPUs (AMD EPYC).", "rev-vdW-DF2 force constants of an adsorbate by finite differences in our DFT code (114 atoms): 651 s on 16 vCPUs (AMD EPYC)."]}